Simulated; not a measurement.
{"formula": "SrYIn", "space_group": "I4/mmm", "property": "orbital make-up of the electronic states", "method": {"name": "r²SCAN, with Löwdin's projections of the states", "program": "our DFT code", "known_error": "In our tests on 61 crystals, our DFT code and VASP agreed within 0.05 eV on a centre and 1 point on a share nine times in ten, but another choice of orbitals often changes a share by 10 to 60% of itself, and typically moves a centre by 0.1 eV, or by 0.3 for an early metal's d and 0.7 for a metal's p."}, "notes": ["Our DFT code projects the states on free atoms' orbitals, made orthogonal by Löwdin's method, and our own script averages over energy, so counts and shares are approximate.", "A shell's centre is the mean energy of the middle 80% of its filled states, over all its element's atoms, and its marks are the means around their 10% and 90% points. Its count includes its share of the bonds, so a formally empty shell has one too.", "Energies are from the Fermi level, and states are counted down to −17 eV. A shell may have gaps between its marks, so its centre is a mean and needn't be a level. Weight in a distant band can pull a mark far out, and the centre too.", "Densities of states are of both spins, and are converged to about 5%, except beside narrow peaks and in dips. Those at the Fermi level are averaged over about 0.1 eV, so beside a steep edge they take in its tail.", "The rest of the states lies in shells that aren't named, such as most elements' outer s, or in no orbital, as between the atoms. Most metals' empty p shells aren't projected on, so their neighbours' counts and shares take in part of that weight.", "The empty d shell of Sr is projected on for the shares, and not for the counts.", "The d shells of Sr and Y are wide enough to take in part of the neighbours' states, so their weight in the filled states and at the Fermi level can be too high.", "These states are calculated without spin–orbit coupling, which would split In 5p."], "values": {"filled_shells": {"Y 4d": {"electrons_per_atom": 2.0, "centre_eV": -1.24, "lower_mark_eV": -4.3, "upper_mark_eV": -0.3}, "In 5s": {"electrons_per_atom": 1.4, "centre_eV": -5.44, "lower_mark_eV": -6.4, "upper_mark_eV": -3.6}, "In 5p": {"electrons_per_atom": 2.9, "centre_eV": -1.3, "lower_mark_eV": -2.7, "upper_mark_eV": -0.5}}, "states_at_the_fermi_level_per_eV_per_atom": 0.24, "mean_states_per_eV_per_atom_in_ranges_from_the_fermi_level": {"−1.5 to 0 eV": 0.85, "−0.3 to 0 eV": 0.58, "0 to 0.3 eV": 0.3, "0 to 1.5 eV": 0.89}, "shares_at_the_fermi_level_percent": {"Y 4d": 43, "In 5p": 27, "Sr 4d": 14, "In 5s": 1, "the rest": 15}, "states_at_the_fermi_level_per_eV_per_atom_of_its_element": {"Sr 4d": 0.097, "Y 4d": 0.31, "In 5s": 0.006, "In 5p": 0.2}}, "structure": {"cell": {"a": 5.196, "c": 15.947}, "sites": [["Sr", "4e", 0, 0, 0.1766], ["Y", "4c", 0, 0.5, 0], ["In", "4e", 0, 0, 0.3874]], "relaxed_in": "r²SCAN", "starting_structure": "a calculated one from the Alexandria database"}, "ground_state": {"method": "r²SCAN", "program": "our DFT code", "energy_above_hull_meV_per_atom": 63, "magnetic_order": "none"}, "notes_on_the_results": {"notes": ["Within 1.5 eV of the Fermi level the density of states, per eV and atom and averaged over about 0.1 eV, is highest (1.68) at −0.70 eV. It stays above half of that from −0.97 to −0.58 eV. Within 1.5 eV of the Fermi level it is lowest (0.21) at +0.05 eV."]}, "run_times": {"this_property": ["Our DFT code, r²SCAN single point with density of states, 2 runs (6 atoms, 7×7×7 k-mesh, 13×13×13 k-mesh for the density of states): 11 to 15 s each on 16 vCPUs.", "Of these, the runs added for the analysis of the shells (methods run: r²SCAN) used 4.0 vCPU-minutes.", "Of these, the runs added for the analysis of the Fermi level (methods run: r²SCAN) used 2.9 vCPU-minutes.", "A calculation may also rest on runs that weren't added for it."]}}